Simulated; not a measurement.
{"formula": "CrSb(PO4)2", "space_group": "P2_1/m", "property": "electric field gradients and quadrupole couplings", "method": {"name": "r²SCAN+U (U = 1 eV on Cr)", "program": "dft", "known_error": "In our tests on 74 crystals, none a known magnet or with a U, 83 quadrupole couplings lay typically 10% from the measured ones, but small ones can be far off, and in four salts with nearly degenerate d orbitals Fe's Mössbauer splittings were mostly 1.6 to 3 times too large."}, "notes": ["The gradients are for atoms at rest. Vzz is the tensor's principal value of largest size. A coupling is the size of eQVzz/h, for the isotope's tabulated quadrupole moment Q (Stone, IAEA, INDC(NDS)-0833, 2021). A site's number counts its element's sites in the structure's order.", "Spin–orbit coupling is left out, which can move the gradients at and beside Sb. In our tests it moved some heavy elements' by next to nothing, and Bi's in Bi₂Se₃ by over half.", "The gradients are those of the magnetic state, whose order, uneven filling of the orbitals or slight distortion can give a site a gradient or an asymmetry that the structure's symmetry forbids. Where it makes a site's atoms differ, the largest is given. An NQR line leaves out the hyperfine field of that order, which would split it.", "The remaining notes are on the crystal's structure and ground state.", "In our tests on oxides, the gap in r²SCAN with a U missed measured ones by 0.5 eV on average, and was about as often too wide as too narrow.", "r²SCAN+U can choose the wrong magnetic order, or give one to a crystal that really has none."], "values": {"sites": {"Cr": {"Vzz_1e21_V_per_m2": -2.8, "asymmetry": 0.56, "isotope": "53Cr", "quadrupole_coupling_size_MHz": 10.2, "highest_NQR_line_MHz": 5.34}, "Sb": {"Vzz_1e21_V_per_m2": -27.3, "asymmetry": 0.29, "Vzz_axis": "at 27° to its shortest bond (to O)", "isotope": "121Sb", "quadrupole_coupling_size_MHz": 358, "highest_NQR_line_MHz": 106}, "P1": {"Vzz_1e21_V_per_m2": -5.14, "asymmetry": 0.59}, "P2": {"Vzz_1e21_V_per_m2": -2.29, "asymmetry": 0.7}, "O1": {"Vzz_1e21_V_per_m2": 11.9, "asymmetry": 0.39, "isotope": "17O", "quadrupole_coupling_size_MHz": 7.36, "highest_NQR_line_MHz": 2.15}, "O2": {"Vzz_1e21_V_per_m2": 10.3, "asymmetry": 0.29, "isotope": "17O", "quadrupole_coupling_size_MHz": 6.39, "highest_NQR_line_MHz": 1.89}, "O3": {"Vzz_1e21_V_per_m2": 9.8, "asymmetry": 0.08, "isotope": "17O", "quadrupole_coupling_size_MHz": 6.06, "highest_NQR_line_MHz": 1.82}, "O4": {"Vzz_1e21_V_per_m2": 10.2, "asymmetry": 0.34, "isotope": "17O", "quadrupole_coupling_size_MHz": 6.32, "highest_NQR_line_MHz": 1.86}, "O5": {"Vzz_1e21_V_per_m2": -9.72, "asymmetry": 0.51, "isotope": "17O", "quadrupole_coupling_size_MHz": 6.02, "highest_NQR_line_MHz": 1.73}, "O6": {"Vzz_1e21_V_per_m2": 9.47, "asymmetry": 0.58, "isotope": "17O", "quadrupole_coupling_size_MHz": 5.86, "highest_NQR_line_MHz": 1.66}}}, "structure": {"cell": {"a": 4.828, "b": 5.802, "c": 10.993, "beta": 100.65}, "sites": [["Cr", "2e", 0.0476, 0.25, 0.3037], ["Sb", "2e", 0.4941, 0.25, 0.7704], ["P", "2e", 0.5609, 0.25, 0.126], ["P", "2e", 0.8854, 0.25, 0.5706], ["O", "2e", 0.2082, 0.25, 0.6126], ["O", "2e", 0.2805, 0.25, 0.1702], ["O", "2e", 0.5434, 0.25, 0.9904], ["O", "2e", 0.8181, 0.25, 0.4305], ["O", "4f", 0.2469, 0.5461, 0.8062], ["O", "4f", 0.244, 0.537, 0.3744]], "relaxed_in": "r²SCAN+U (U = 1 eV on Cr)", "starting_structure": "a calculated one from the Materials Project"}, "ground_state": {"method": "r²SCAN+U", "program": "dft", "energy_above_hull_meV_per_atom": 83, "magnetic_order": "antiferromagnetic"}, "notes_on_the_results": {"notes": ["By Löwdin's projections, Sb's p orbital along the axis of Vzz holds 0.63 electrons, and the two across it 0.48 each on average. These counts move charge from anions to cations, so they compare only between sites with like neighbours, and to about 0.03 electron. In our tests an imbalance of under 0.2 electron followed the gradient poorly."]}, "run_times": {"this_property": ["r²SCAN+U single point with electric field gradients (48 atoms, 70 k-points, spin-polarised): 40 s on 16 vCPUs (AMD EPYC).", "r²SCAN+U single point (48 atoms, 70 k-points, spin-polarised): 55 s on 16 vCPUs (AMD EPYC).", "Together these used 25 vCPU-minutes."]}}